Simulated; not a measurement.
{"formula": "RbLu2CuSeS3", "space_group": "Cmcm", "property": "Bader charges", "method": {"name": "r²SCAN, with Bader's analysis of the density", "program": "our DFT code", "known_error": "In our tests on over 100 crystals, our DFT code's and VASP's mean charges of an element differed by 0.01 e in the median, and by about 0.3 e at most, in perchlorates, where our DFT code's match a calculation with all the electrons."}, "notes": ["Sites are numbered by element in the order of the structure's list, and are given only where an element's atoms differ by 0.05 e or more.", "A Bader charge is not an oxidation state: in a salt it's usually smaller, and in an alloy it also counts how the atoms share the space.", "Our own script averages the atoms' charges, and gives any maximum of the density on a bond between two like atoms of a non-metal or metalloid to those atoms.", "The remaining notes are on the crystal's structure and ground state.", "r²SCAN puts Cu's and Ag's filled d levels too high, so such a compound's gap is typically 0.6 to 1.1 eV too narrow, and can close."], "values": {"mean_charges_e": {"Rb": 0.8, "Lu": 1.99, "Cu": 0.4, "Se": -1.13, "S": -1.35}, "charges_of_unlike_sites_e": {"S1": -1.42, "S2": -1.31}, "mean_basin_volumes_Å3": {"Rb": 24.4, "Lu": 14.3, "Cu": 13.4, "Se": 30.2, "S": 29.4}}, "structure": {"cell": {"a": 3.948, "b": 13.608, "c": 13.747}, "sites": [["Rb", "4c", 0, 0.1176, 0.25], ["Lu", "8f", 0, 0.3663, 0.0586], ["Cu", "4c", 0, 0.8306, 0.25], ["Se", "4c", 0, 0.4318, 0.25], ["S", "4a", 0, 0, 0], ["S", "8f", 0, 0.2567, 0.6052]], "relaxed_in": "r²SCAN", "starting_structure": "a calculated one from the Open Quantum Materials Database"}, "ground_state": {"method": "r²SCAN", "program": "our DFT code", "energy_above_hull_meV_per_atom": 9, "magnetic_order": "none"}, "run_times": {"this_property": ["Our DFT code, r²SCAN single point with Bader charges (16 atoms, 96 k-points): 67 s on 4 vCPUs (Intel Xeon)."]}}